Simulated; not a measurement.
{"formula": "C13H9N5O2", "space_group": "P-1", "property": "band gap under pressure", "method": {"name": "r²SCAN+rVV10, from cells of slightly less and more volume with the shape and atoms relaxed, at 0 K", "program": "dft", "known_error": "In our tests of r²SCAN on nine mostly stiff crystals without moments, the gap's dE/d ln V was on average 1.0 eV from the measured one and its dE/dP 7 meV per GPa, though a soft crystal's error per GPa can be many times that."}, "notes": ["Its molecules, chains or layers are only weakly bound to one another, so the modulus, and any slope per GPa, is rough.", "The remaining notes are on the crystal's structure and ground state.", "In a crystal of molecules, the gap in r²SCAN+rVV10 was typically 35 to 45% narrower than by G₀W₀ in our tests."], "caution": "Some of these results are doubtful; see the notes after them.", "values": {"gap_slope_with_pressure_meV_per_GPa": -70.7, "gap_slope_with_log_volume_eV": 0.96, "least_direct_gap_slope_with_log_volume_eV": 1.14, "hydrostatic_bulk_modulus_GPa": 13.6}, "structure": {"cell": {"a": 6.396, "b": 6.308, "c": 13.974, "alpha": 96.93, "beta": 91.27, "gamma": 98.9}, "sites": [["C", "2i", 0.0169, 0.2052, 0.4154], ["C", "2i", 0.0282, 0.2412, 0.2474], ["C", "2i", 0.1246, 0.1959, 0.3306], ["C", "2i", 0.173, 0.7019, 0.7537], ["C", "2i", 0.1853, 0.7387, 0.5849], ["C", "2i", 0.2245, 0.7287, 0.4074], ["C", "2i", 0.235, 0.724, 0.1055], ["C", "2i", 0.2797, 0.6897, 0.6688], ["C", "2i", 0.3872, 0.223, 0.8928], ["C", "2i", 0.388, 0.2259, 0.7937], ["C", "2i", 0.4036, 0.7458, 0.354], ["C", "2i", 0.4173, 0.7477, 0.2502], ["C", "2i", 0.4208, 0.7508, 0.0554], ["H", "2i", 0.0913, 0.1689, 0.4805], ["H", "2i", 0.059, 0.7099, 0.3864], ["H", "2i", 0.0826, 0.702, 0.067], ["H", "2i", 0.2436, 0.6653, 0.8195], ["H", "2i", 0.2401, 0.1993, 0.93], ["H", "2i", 0.2801, 0.1499, 0.3292], ["H", "2i", 0.2417, 0.2071, 0.7506], ["H", "2i", 0.4341, 0.6412, 0.6674], ["H", "2i", 0.4161, 0.7529, 0.9781], ["O", "2i", 0.0403, 0.2155, 0.0822], ["O", "2i", 0.3351, 0.2351, 0.1649], ["N", "2i", 0.1428, 0.2298, 0.1587], ["N", "2i", 0.2306, 0.7237, 0.2007], ["N", "2i", 0.2978, 0.7354, 0.4993], ["N", "2i", 0.4247, 0.2377, 0.5839], ["N", "2i", 0.4877, 0.2441, 0.4966]], "relaxed_in": "r²SCAN+rVV10", "starting_structure": "a measured one from the Crystallography Open Database"}, "ground_state": {"method": "r²SCAN+rVV10", "program": "dft", "energy_above_hull_meV_per_atom": 373, "band_gap_eV": 2.2, "magnetic_order": "none"}, "notes_on_the_results": {"notes": ["With 2% less and more volume (steps of 0.02 in ln V), and the shape and atoms relaxed, the pressure changes by +0.30 and −0.25 GPa, which is a bulk modulus of 13.6 GPa. Each 1% of volume changes a by 0.33%, b by 0.49% and c by 0.13%, and the angles too.", "The r²SCAN+rVV10 gap changes by −20 meV when squeezed and by +19 meV when stretched, so dE/d ln V is 0.96 eV and dE/dP is −70.7 meV per GPa.", "The least direct gap changes by −23 meV when squeezed and by +23 meV when stretched, so its dE/d ln V is 1.14 eV and its dE/dP is −83.5 meV per GPa.", "A slope of under 1 eV in the volume is within the method's error, so even its sign is unsure.", "The remaining notes are on the crystal's structure and ground state.", "Its volume ends 6% smaller than in the measured structure from which it began. The calculation leaves out thermal and zero-point expansion."]}, "run_times": {"this_property": ["r²SCAN+rVV10 relaxation in a fixed cell, 11 runs (58 atoms, 72 k-points): from 46 s (1 step) to 4.0 min (12 steps) on 16 vCPUs (Intel Xeon), summing to 21 min.", "r²SCAN+rVV10 single point with band energies, 3 runs (58 atoms, bands at 62 k-points): from 26 s to 40 s (both of those: 18 k-points) on 16 vCPUs (Intel Xeon), summing to 1.7 min.", "Together these used 6.1 vCPU-hours."]}}